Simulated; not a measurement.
{"formula": "Fr2WI6", "space_group": "Fm-3m", "property": "orbital make-up of the electronic states", "method": {"name": "r²SCAN+U+rVV10 (U = 3 eV on W), with Löwdin's projections of the states", "program": "our DFT code", "known_error": "In our tests on eleven compounds of Cr to Ni, VASP's U, which acts on other orbitals than our DFT code's, gave the d states 1 to 9 points more of the valence edge, in one made the lowest empty state another band's, and moved the d states' centre up by up to 0.4 eV and the anion's p down by up to 0.6 in the five where those were compared, while another choice of orbitals often changes a share by 10 to 60% of itself."}, "notes": ["Our DFT code projects the states on free atoms' orbitals, made orthogonal by Löwdin's method, and our own script averages over energy, so counts and shares are approximate.", "A shell's centre is the mean energy of the middle 80% of its filled states, over all its element's atoms, and its marks are the means around their 10% and 90% points. Its count includes its share of the bonds, so a formally empty shell has one too.", "Energies are from the valence-band top, and states are counted down to −17 eV. A shell may have gaps between its marks, so its centre is a mean and needn't be a level. Weight in a distant band can pull a mark far out, and the centre too.", "The U lowers the filled states of the shell that it acts on and raises the empty ones, so these figures depend on its size.", "The shares of the highest filled and the lowest empty state are means over any states that are degenerate with them. Those within 0.3 eV can differ, since a flatter band nearby can outweigh that state.", "The rest of the states lies in shells that aren't named, such as most elements' outer s, or in no orbital, as between the atoms. Most metals' empty p shells aren't projected on, so their neighbours' counts and shares take in part of that weight.", "These states are calculated without spin–orbit coupling, which would split I 5p and W 5d.", "The remaining notes are on the crystal's structure and ground state.", "Nearly all the compounds of Fr from which the hull is built are copies of like elements' compounds, so a missing competing phase is likelier than usual.", "The magnetic orders were compared without spin–orbit coupling, which is strong on W, and can change which is lowest.", "r²SCAN+U+rVV10 can choose the wrong magnetic order, or give one to a crystal that really has none."], "caution": "The crystal's structure or ground state is in some doubt; see the notes after the results.", "structure": {"cell": {"a": 11.55}, "sites": [["Fr", "8c", 0.25, 0.25, 0.25], ["W", "4a", 0, 0, 0], ["I", "24e", 0.241, 0, 0]], "relaxed_in": "r²SCAN+U+rVV10 (U = 3 eV on W)", "starting_structure": "a guess, made by putting other elements into another crystal's structure, with its cell estimated from like compounds, by learned potentials and a fit to DFT's volumes"}, "values": {"filled_shells": {"W 5d": {"electrons_per_atom": 4.5, "centre_eV": -2.92, "lower_mark_eV": null, "upper_mark_eV": -0.7}, "I 5p": {"electrons_per_atom": 5.4, "centre_eV": -1.52, "lower_mark_eV": -3.3, "upper_mark_eV": -0.3}}, "shares_within_0.3_eV_of_the_valence_band_top_percent": {"I 5p": 93, "W 5d": 6, "the rest": 1}, "shares_within_0.3_eV_of_the_conduction_band_bottom_percent": {"W 5d": 71, "I 5p": 26, "the rest": 3}, "shares_of_the_highest_filled_state_percent": {"I 5p": 100}, "shares_of_the_lowest_empty_state_percent": {"W 5d": 74, "I 5p": 24, "the rest": 3}}, "ground_state": {"method": "r²SCAN+U+rVV10", "program": "our DFT code", "energy_above_hull_meV_per_atom": 5, "magnetic_order": "antiferromagnetic"}, "notes_on_the_results": {"notes": ["Part of W 5d lies far down, among the s bands, which pull its lower mark down to −5.6 eV, so that isn't given as a value.", "The remaining notes are on the crystal's structure and ground state.", "The spins lie 8.2 Å or more apart and hardly couple, so they would be paramagnetic at all but the lowest temperatures.", "The electrons with a U may settle in several states, and this is the lowest that a search found in this cell.", "The ground state's band edges weren't searched for again with spin–orbit coupling, so its gap with that may be too wide.", "The gap in r²SCAN+U+rVV10 may be too narrow, but a U on Mo or W can also open a gap in a crystal that is really a metal."]}, "run_times": {"this_property": ["Our DFT code, r²SCAN+U+rVV10 single point with density of states (18 atoms, 4×4×4 k-mesh, 9×9×9 k-mesh for the density of states, spin-polarised): 11 min on 16 vCPUs (Intel Xeon)."]}}